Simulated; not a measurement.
{"formula": "Y2Ru3Ir", "space_group": "P6_3/mmc", "property": "relaxed structure and formation energy", "method": {"name": "r²SCAN", "program": "dft", "known_error": "On alloys and other crystals with few anions or none in our tests, it missed measured formation enthalpies by 0.05 eV per atom and volumes by 1.5% on average. Its competing phases and elements may have used any of our builds. Put on one zero, their energies agreed within 0.13 meV per atom in nine of ten, but about one magnetic run in fifty ended in another state."}, "notes": ["A learned potential took the relaxation's first steps, and DFT finished it. No distortion of lower symmetry was looked for, except any that an order of spins or orbitals brings, so the crystal may be unstable against one.", "The values with spin–orbit coupling rest on a further run, with no atom moved. All the others leave it out.", "The hull is built from a list of measured and predicted phases of these elements, in the same method. Most of those were relaxed by a learned potential and then loosely by DFT, which in a few left the potential's cell as it was.", "In our tests the cohesive energies of 22 transition metals missed by 0.4 eV per atom on average, and a compound carries its elements' errors in proportion.", "The states at the Fermi level are averaged over about 0.1 eV.", "The formation energy is relative to hcp Y (ferromagnetic in r²SCAN, unlike the real metal; the moments lower that metal by about 40 meV per Y atom), hcp Ru and fcc Ir."], "caution": "Some of these results are doubtful; see the notes after them.", "structure": {"cell": {"a": 5.216, "c": 8.989}, "sites": [["Y", "4f", "1/3", "2/3", 0.0697], ["Ru", "6h", 0.829, 0.658, 0.25], ["Ir", "2a", 0, 0, 0]], "relaxed_in": "r²SCAN", "before_relaxation": {"source": "a guess, made by putting other elements into another crystal's structure, and relaxing or resizing it with learned potentials", "space_group": "P6_3/mmc", "cell": {"a": 5.227, "c": 8.959}, "sites": [["Y", "4f", "1/3", "2/3", 0.0676], ["Ru", "6h", 0.8305, 0.661, 0.25], ["Ir", "2a", 0, 0, 0]]}}, "values": {"formation_energy_eV_per_atom": -0.479, "energy_above_hull_meV_per_atom": 0, "cohesive_energy_eV_per_atom": 6.19, "band_gap_eV": 0.0, "states_at_fermi_level_per_eV_per_atom": 0.8, "unenhanced_sommerfeld_coefficient_mJ_per_K2_per_mol_of_atoms": 1.89, "density_g_per_cm3": 10.56, "volume_Å3_per_atom": 17.65, "magnetic_order": "none", "list_of_orders": [{"order": "spins opposed in all of the Ru–Ru pairs at 4.75 Å (0.2 μB on Ru)", "energy_meV_per_magnetic_atom": -1.1}, {"order": "no moments", "energy_meV_per_magnetic_atom": 0}], "formation_energy_with_spin_orbit_eV_per_atom": -0.482, "band_gap_with_spin_orbit_eV": 0.0, "states_at_fermi_level_with_spin_orbit_per_eV_per_atom": 0.84, "dimensions_of_bonding": 3, "is_polar": false, "nearest_neighbours_Å": {"Ru–Ru": 2.54, "Ru–Ir": 2.73, "Y–Ru": 3.07}, "neighbours": {"Y": "9 Ru (6 at 3.07 and 3 at 3.23 Å), 3 Ir at 3.08 Å and 4 Y (1 at 3.24 and 3 at 3.26 Å)", "Ru": "4 Ru (2 at 2.54 and 2 at 2.68 Å), 2 Ir at 2.73 Å and 6 Y (4 at 3.07 and 2 at 3.23 Å) [icosahedron]", "Ir": "6 Ru at 2.73 Å and 6 Y at 3.08 Å [icosahedron]"}, "lowest_mixture_of_other_formulas": [{"formula": "YRu2", "space_group": "P6_3/mmc", "share_of_atoms": 0.5, "formation_energy_eV_per_atom": -0.314, "structure_is_from": "the Materials Project"}, {"formula": "YRuIr", "space_group": "Imma", "share_of_atoms": 0.5, "formation_energy_eV_per_atom": -0.605, "structure_is_from": "Alexandria"}], "energy_above_that_mixture_meV_per_atom": -19}, "notes_on_the_results": {"notes": ["Learned potentials relaxed some other structures of this formula and put them higher, and DFT didn't calculate them, so one may still be lower. The nearest is in space group R-3m, and is estimated to lie about 25 meV per atom higher.", "The relaxed crystal is itself among the listed phases, one built by analogy with a form of Y₂IrAl₃.", "This is the lowest state found from 11 collinear starts. The list's distances and energies, per Ru, are from rougher runs with fewer k-points, on the structure relaxed from parallel spins. With the two compared states relaxed and with the full k-points, the lowest of them loses its moments."]}, "run_times": {"relaxation_and_ground_state": ["The learned potential PET-MAD, first guess at the structure, which DFT may not use (12 atoms): 13 s on 4 vCPUs (AMD EPYC).", "r²SCAN single point, 19 runs (12 atoms): from 8 s (192 k-points, light settings) to 89 s (196 k-points, spin-polarised, light settings) on 4 vCPUs, summing to 12 min.", "r²SCAN single point, 9 runs (spin-polarised): from 17 s (12 atoms, 196 k-points, light settings) to 33 s (12 atoms, 600 k-points) on 16 vCPUs (AMD EPYC), summing to 3.8 min.", "r²SCAN relaxation, 2 runs (12 atoms): 9 s (196 k-points, 5 steps) and 13 s (600 k-points, 4 steps) on 16 vCPUs (AMD EPYC).", "r²SCAN single point with band energies (12 atoms, 320 k-points, bands at 125 k-points): 9 s on 16 vCPUs (AMD EPYC).", "r²SCAN single point with density of states (12 atoms, 144 k-points, 1,152-point k-mesh for the density of states): 8 s on 16 vCPUs (AMD EPYC).", "r²SCAN+SOC single point with density of states (12 atoms, 144 k-points, 1,152-point k-mesh for the density of states): 29 s on 16 vCPUs (AMD EPYC).", "Together these used 2.1 vCPU-hours."]}}